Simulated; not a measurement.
{"formula": "SrCaSnN", "space_group": "Cmcm", "property": "electric field gradients and quadrupole couplings", "method": {"name": "r²SCAN", "program": "dft", "known_error": "In our tests on 74 crystals, 83 quadrupole couplings of various elements lay typically 10% from the measured ones, and within 25% four times in five, though small ones can be far off."}, "notes": ["The gradients are for atoms at rest. Vzz is the tensor's principal value of largest size. A coupling is the size of eQVzz/h, for the isotope's tabulated quadrupole moment Q (Stone, IAEA, INDC(NDS)-0833, 2021).", "Spin–orbit coupling is left out, which can move the gradients at and beside Sn. In our tests it moved some heavy elements' by next to nothing, and Bi's in Bi₂Se₃ by over half."], "caution": "Some of these results are doubtful; see the notes after them.", "values": {"sites": {"Sr": {"Vzz_1e21_V_per_m2": 8.66, "asymmetry": 0.32, "isotope": "87Sr", "quadrupole_coupling_size_MHz": 63.9, "highest_NQR_line_MHz": 10.6}, "Ca": {"Vzz_1e21_V_per_m2": -4.83, "asymmetry": 0.37, "isotope": "43Ca", "quadrupole_coupling_size_MHz": 4.76, "highest_NQR_line_MHz": 1.01}, "Sn": {"Vzz_1e21_V_per_m2": -8.03, "asymmetry": 0.79}, "N": {"Vzz_1e21_V_per_m2": -0.94, "asymmetry": 0.27, "Vzz_axis": "along a", "isotope": "14N", "quadrupole_coupling_size_MHz": 0.466, "highest_NQR_line_MHz": 0.38}}}, "structure": {"cell": {"a": 3.7, "b": 21.02, "c": 4.893}, "sites": [["Sr", "4c", 0, 0.1194, 0.25], ["Ca", "4c", 0, 0.2778, 0.25], ["Sn", "4c", 0, 0.4592, 0.25], ["N", "4c", 0, 0.7022, 0.25]], "relaxed_in": "r²SCAN", "starting_structure": "a calculated one, made by putting other elements into a structure from the Materials Project or the Crystallography Open Database and relaxing it with the learned potential PET-OMat"}, "ground_state": {"method": "r²SCAN", "program": "dft", "energy_above_hull_meV_per_atom": 38, "magnetic_order": "none"}, "notes_on_the_results": {"notes": ["By Löwdin's projections, N's p orbital along the axis of Vzz holds 1.44 electrons, and the two across it 1.42 each on average. These counts move charge from anions to cations, so they compare only between sites with like neighbours, and to about 0.03 electron. In our tests an imbalance of under 0.2 electron followed the gradient poorly.", "At Sr, Ca and Sn, a coarser mesh of k-points may change the gradient by up to a quarter, or by 0.04 × 10²¹ V/m² where it is small."]}, "run_times": {"this_property": ["r²SCAN single point with electric field gradients, 2 runs (8 atoms): 9 s (1,188 k-points) and 13 s (2,160 k-points) on 16 vCPUs (AMD EPYC).", "r²SCAN single point (8 atoms, 450 k-points): 23 s on 4 vCPUs (AMD EPYC).", "Together these used 7.4 vCPU-minutes."]}}